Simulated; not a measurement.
{"formula": "Cs6O2Te", "space_group": "P31m", "property": "spin–orbit splittings at the band edges", "method": {"name": "r²SCAN with spin–orbit coupling", "program": "dft", "known_error": "In our tests on 11 semiconductors with no atom heavier than tellurium, r²SCAN's split-off energies were typically 5% under the measured ones (in Carrier and Wei, arXiv:cond-mat/0403409), while its gaps are usually too narrow, and its spin splittings have had only one test against measurement (Sakano et al., arXiv:1205.3005)."}, "notes": ["The bands, and so the gap, were made self-consistent with spin–orbit coupling, with no atom moved.", "The remaining notes are on the crystal's structure and ground state.", "The gap in r²SCAN+rVV10 is typically 20 to 30% too narrow, by our tests."], "values": {"r²SCAN_gap_without_the_coupling_eV": 1.93, "r²SCAN_gap_with_the_coupling_eV": 1.87, "valence_top_at": "A", "conduction_bottom_at": "Γ", "valence_spin_splitting_meV": 0, "valence_spin_splitting_coefficient_α_eV_Å": "under 0.05", "conduction_spin_splitting_meV": 0, "conduction_spin_splitting_coefficient_α_eV_Å": "under 0.05"}, "structure": {"cell": {"a": 7.496, "c": 7.599}, "sites": [["Cs", "3c", 0.423, 0, 0], ["Cs", "3c", 0.5362, 0, 0.4652], ["O", "2b", "1/3", "2/3", 0.2275], ["Te", "1a", 0, 0, 0.7006]], "relaxed_in": "r²SCAN+rVV10", "starting_structure": "a calculated one, made by putting other elements into a structure from the Materials Project or the Crystallography Open Database and relaxing it with the learned potential PET-OMat"}, "ground_state": {"method": "r²SCAN+rVV10", "program": "dft", "energy_above_hull_meV_per_atom": 53, "magnetic_order": "none"}, "notes_on_the_results": {"notes": ["Without the coupling, neither edge is a threefold level that lies clear of the other bands, so no split-off energy is given.", "Spins at the valence edge: the band's two branches lie within 1 meV of each other. Near A they have no splitting that is linear in k, or one with a coefficient under 0.05 eV Å. The fit gives about 0.041, which is too small to be resolved here.", "Spins at the conduction edge: the band's two branches lie within 1 meV of each other. Near Γ they have no splitting that is linear in k, or one with a coefficient under 0.05 eV Å. The fit gives about 0.009, which is too small to be resolved here.", "The remaining notes are on the crystal's structure and ground state.", "Started from a learned potential's guess instead, DFT relaxes the crystal into another form, with space group P31m and 38.29 Å³ per atom, which is 5 meV per atom lower."]}, "run_times": {"this_property": ["r²SCAN single point, 2 runs (9 atoms): 12 s (5×5×5 k-mesh) and 14 s (3×3×3 k-mesh) on 4 vCPUs (Intel Xeon).", "r²SCAN single point with band energies, 2 runs (9 atoms, 3×3×3 k-mesh): 15 s (bands at 17 k-points) and 37 s (bands at 38 k-points) on 4 vCPUs (Intel Xeon).", "r²SCAN+SOC single point with band energies (9 atoms, 3×3×3 k-mesh, with a search for the band edges over many further k-points): 37 s on 16 vCPUs (Intel Xeon).", "Together these used 15 vCPU-minutes."]}}